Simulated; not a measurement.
{"material": "GaN with Zn on 8.33% of the cation sites and Ti on 8.33% of the cation sites, as a (0001) film at 0% biaxial strain", "series": ["GaN with 4 X on cation sites and 4 Ti on cation sites, in a cell of 48 formula units, as a film at 0% strain: the element X changes", "GaN with 4 Zn on cation sites and 4 X on cation sites, in a cell of 48 formula units, as a film at 0% strain: the element X changes", "GaN with n Zn on cation sites and n Ti on cation sites, in a cell of 48 formula units, as a film at 0% strain: the number n changes", "GaN with 4 Zn on cation sites and 4 Ti on cation sites, in a cell of 48 formula units, as a film: the strain changes"], "method": "Plane-wave PAW DFT in our DFT code, with static nuclei, in a neutral periodic cell of 48 formula units, Ga40Zn4Ti4N48. Structures were searched with the learned potential PET-MAD, which also proposed the steps, and relaxed on r²SCAN+rVV10's forces at the k-point (¼, ¼, ¼). Values in r²SCAN, PBEsol and LDA are each relaxed again in that functional, on its own lattice, and HSE06's are single points on the r²SCAN+rVV10 structures. Energies, gaps and charges are taken on four k-points that include Γ, after a search for lower electronic states, which also tries spin in the main method, and in the others if the gap is narrow. A gap is between the last filled and the first empty level there, a defect's included. The smooth cutoff is centred at 570 eV, or 510 eV in HSE06. The film is a bulk cell with no surfaces, whose plane is held at this strain from the same composition's stress-free wurtzite phase (positive is tensile). Its height is free. The cations are in one fixed quasi-random arrangement. Coordinations are Hoppe's effective ones, with their weighted bond lengths. The dopants' and vacancies' sites aren't searched again in the reversed state, so it can differ in energy. Uniform reversal is a climbing elastic band on which the columns of atoms along c are held in step. The atoms are otherwise free. A barrier is its top over the starting state. That top wasn't tested for a second unstable direction, so a lower way may lie beside it. The polarisation is half the charge that a reversal moves along c, by Berry phases. Those phases, and the images' and the reversed state's energies, are at (¼, ¼, ¼). The steepest slope is the field along c at which the band's own path would run downhill throughout. Nothing is relaxed in a field, so it only estimates the intrinsic coercive field. Real films switch by nuclei and moving walls, at lower fields. The free path holds no atoms, and its barrier depends on the cell's size. It was searched with PET-MAD, on which its way between the saddles rests. The other methods have only the saddle that is highest in the main one.", "known_errors": ["The checks against measurements give mean differences, for r²SCAN+rVV10 unless another method is named. Our marks were set beforehand. A value's is in brackets, and changes between compositions or stresses have to be within 50% of their size, with 80% going the right way.", "The polarisation, against the remanent one of AlScN, AlBN, AlYN, AlGdN, GaScN and ZnMgO films: 7% off on 15 values (mark 10%); the changes are 37% off; 6 of 6 go the right way. This met our marks.", "The steepest slope of a uniform reversal's energy against its polarisation, in stress-free cells, against alloy films' coercive fields: 4.0 times as large on 9 values (mark 50%). This missed our marks. In clamped AlScN it's 6 times. Films switch by nuclei and moving walls.", "That slope's relative changes, against those of coercive fields: the changes are 39% off; 12 of 14 go the right way. This met our marks.", "Barriers have no measured values. Other dopants weren't checked, nor the effects of vacancies.", "VASP's r²SCAN+rVV10 differs by 1% on 6 barriers (of 228 meV per formula unit on average).", "In undoped crystals, on 24 barriers (of 409 meV per formula unit on average), the differences from the RPA are 3% for r²SCAN+rVV10, 4% for r²SCAN, 8% for PBEsol, 4% for LDA and 2% for HSE06.", "The free path is searched twice, the second time harder, and the lower sound one is kept. ", "Our DFT code warns that the Berry phases' mesh is coarse, but 2×2×4 k-points changed 7 polarisations by 0.2% at most.", "Another quasi-random arrangement of the dopants changed 12 uniform barriers by 4% on average, and 19 meV per formula unit at most."], "starting_state": {"r²SCAN+rVV10": {"a_A": 3.196, "c_A": 5.174, "c_over_a": 1.619, "mean_u": 0.3782, "least_and_most_buckling_of_a_column_A": [0.59, 0.67], "volume_per_cation_site_A3": 22.88, "by_element": {"Ga": {"coordination": 4.0, "bond_A": 1.944, "bader_charge_e": 1.67}, "Zn": {"coordination": 4.0, "bond_A": 2.022, "bader_charge_e": 1.12}, "Ti": {"coordination": 4.0, "bond_A": 1.927, "bader_charge_e": 2.04}, "N": {"coordination": 4.0, "bond_A": 1.948, "bader_charge_e": -1.65}}, "mean_stress_in_the_plane_GPa": 0.0}, "gap_eV": {"r²SCAN+rVV10": 1.88, "HSE06": 2.79}}, "uniform_reversal": {"by the layered hexagonal structure": {"motion": "Each buckled layer flattens, and buckles the other way.", "barrier_meV_per_formula_unit": {"r²SCAN+rVV10": 466.5, "r²SCAN": 463.1, "PBEsol": 441.1, "LDA": 462.3, "HSE06": 471.8}, "polarisation_uC_per_cm2": {"r²SCAN+rVV10": 131.8, "r²SCAN": 131.2, "PBEsol": 131.6, "LDA": 134.3}, "steepest_slope_as_a_field_there_and_back_MV_per_cm": {"r²SCAN+rVV10": [37.5, 36.8], "r²SCAN": [37.2, 36.6], "PBEsol": [35.4, 34.8], "LDA": [37.4, 36.8]}, "reversed_state's_energy_meV_per_formula_unit": {"r²SCAN+rVV10": 1.7, "r²SCAN": 1.7, "PBEsol": 1.3, "LDA": 1.3}, "r²SCAN+rVV10": {"anions'_mean_travel_against_the_cations_A": 1.258, "effective_charge_of_an_anion_over_that_travel_e": -2.99, "images": {"charge_switched_uC_per_cm2": [0.0, 2.0, 8.1, 22.7, 46.9, 84.2, 131.3, 178.5, 214.9, 240.2, 255.3, 261.6, 263.7], "energy_meV_per_formula_unit": [0.0, 2.8, 18.1, 71.8, 194.8, 373.8, 466.6, 374.2, 202.7, 76.4, 21.1, 4.7, 1.7], "largest_force_left_eV_per_A": 0.03}}, "top": {"r²SCAN+rVV10": {"a_A": 3.196, "c_A": 4.954, "c_over_a": 1.55, "mean_u": 0.4995, "least_and_most_buckling_of_a_column_A": [0.0, 0.02], "volume_per_cation_site_A3": 21.91, "by_element": {"Ga": {"coordination": 3.1, "bond_A": 1.853, "bader_charge_e": 1.7}, "Zn": {"coordination": 3.0, "bond_A": 1.896, "bader_charge_e": 1.12}, "Ti": {"coordination": 3.6, "bond_A": 1.896, "bader_charge_e": 2.06}, "N": {"coordination": 3.1, "bond_A": 1.861, "bader_charge_e": -1.68}}, "mean_stress_in_the_plane_GPa": -18.9}, "gap_eV": {"r²SCAN+rVV10": 2.01, "HSE06": 2.94}}}}, "lowest_free_path_found": {"search": "PET-MAD relaxed 10 paths, towards 1 reversed state. The one that was kept, by its r²SCAN+rVV10 top, began as the route by the layered hexagonal structure, taken by single columns. It has 19 high summits in PET-MAD, of which r²SCAN+rVV10 refined 1.", "barrier_meV_per_formula_unit": {"r²SCAN+rVV10": 105.8, "r²SCAN": 99.9, "PBEsol": 98.6, "LDA": 105.6, "HSE06": 97.4}, "r²SCAN+rVV10": {"barrier_eV_per_cell": 5.08, "barrier_over_the_lowest_uniform_one": 0.23, "columns_at_the_top": {"under a fifth of the way": 13, "on their way": 1, "over four fifths of the way": 10}}, "top": {"r²SCAN+rVV10": {"a_A": 3.196, "c_A": 5.261, "c_over_a": 1.646, "mean_u": 0.4813, "least_and_most_buckling_of_a_column_A": [-0.72, 0.69], "volume_per_cation_site_A3": 23.26, "by_element": {"Ga": {"coordination": 3.9, "bond_A": 1.935, "bader_charge_e": 1.67}, "Zn": {"coordination": 3.8, "bond_A": 2.011, "bader_charge_e": 1.12}, "Ti": {"coordination": 4.0, "bond_A": 1.923, "bader_charge_e": 2.04}, "N": {"coordination": 3.9, "bond_A": 1.939, "bader_charge_e": -1.66}}, "mean_stress_in_the_plane_GPa": -1.9}, "gap_eV": {"r²SCAN+rVV10": 1.94, "HSE06": 2.86}}}, "changes": {"from": "GaN with Zn on 8.33% of the cation sites and Ti on 8.33% of the cation sites, stress-free", "the barrier to uniform reversal by the layered hexagonal structure, in meV per formula unit": {"r²SCAN+rVV10": 92.9, "r²SCAN": 82.2, "PBEsol": 88.0, "LDA": 96.7, "HSE06": 94.6, "methods_agree_on_the_sign": "yes"}, "the barrier on the lowest free path found, in meV per formula unit": {"r²SCAN+rVV10": 1.3, "r²SCAN": 1.0, "PBEsol": 1.1, "LDA": 1.4, "HSE06": 2.3, "methods_agree_on_the_sign": "too close to tell"}, "the polarisation that reverses by the layered hexagonal structure, in μC/cm²": {"r²SCAN+rVV10": 0.0, "r²SCAN": 0.0, "PBEsol": 0.0, "LDA": 0.1, "methods_agree_on_the_sign": "too close to tell"}}, "r²SCAN+rVV10_structure_at_the_top_by_the_layered_hexagonal_structure": {"cell_A": [[9.587, 0.0, 0.0], [0.0, 11.07, 0.0], [0.0, 0.0, 9.908]], "fractional_positions": {"Ga": "0.0048 0.9990 0.9718; 0.1698 0.2471 0.9699; 0.0008 0.1648 0.2189; 0.1686 0.4140 0.2150; 0.9953 0.9985 0.4682; 0.1640 0.2490 0.4687; 0.0000 0.1662 0.7202; 0.1662 0.4139 0.7210; 0.0013 0.5002 0.9688; 0.1693 0.7520 0.9524; 0.0025 0.6688 0.2182; 0.1682 0.9186 0.2361; 0.9973 0.4999 0.4689; 0.1661 0.7496 0.4875; 0.9992 0.6663 0.7207; 0.1667 0.9210 0.7054; 0.3323 0.0000 0.9729; 0.4956 0.2510 0.9544; 0.3354 0.1657 0.2375; 0.4966 0.4127 0.2152; 0.5042 0.2502 0.4843; 0.3327 0.1630 0.7031; 0.3338 0.5020 0.9530; 0.4978 0.7497 0.9549; 0.4997 0.9210 0.2192; 0.5026 0.7517 0.4860; 0.5011 0.9210 0.7211; 0.8347 0.2512 0.9650; 0.6626 0.1648 0.2018; 0.6681 0.0002 0.4680; 0.8306 0.2477 0.4732; 0.6665 0.1634 0.7354; 0.8348 0.4161 0.7200; 0.6652 0.5000 0.9560; 0.8343 0.7488 0.9688; 0.8323 0.9201 0.2024; 0.6672 0.4994 0.4826; 0.8333 0.7521 0.4711; 0.6701 0.6690 0.7204; 0.8327 0.9190 0.7371", "Zn": "0.3359 0.9992 0.4682; 0.4990 0.4157 0.7250; 0.3337 0.6682 0.7209; 0.6636 0.9996 0.9705", "Ti": "0.3318 0.6669 0.2245; 0.3338 0.4998 0.4828; 0.8331 0.4146 0.2179; 0.6663 0.6674 0.2191", "N": "0.0005 0.9994 0.2188; 0.1667 0.2491 0.2245; 0.9972 0.1661 0.4663; 0.1636 0.4174 0.4677; 0.9989 0.0013 0.7209; 0.1657 0.2489 0.7138; 0.0007 0.1675 0.9725; 0.1688 0.4163 0.9674; 0.0027 0.5002 0.2175; 0.1677 0.7513 0.2245; 0.9987 0.6655 0.4652; 0.1621 0.9152 0.4693; 0.9994 0.4992 0.7201; 0.1628 0.7526 0.7153; 0.0031 0.6660 0.9733; 0.1670 0.9144 0.9722; 0.3318 0.0016 0.2066; 0.4996 0.2486 0.2199; 0.3338 0.1719 0.4721; 0.5018 0.4179 0.4578; 0.3326 0.9988 0.7344; 0.5002 0.2458 0.7188; 0.3333 0.1671 0.9682; 0.4977 0.4193 0.9802; 0.3314 0.4983 0.2392; 0.5006 0.7520 0.2209; 0.3350 0.6688 0.4482; 0.5039 0.9138 0.4657; 0.3287 0.4995 0.6949; 0.5056 0.7513 0.7203; 0.3323 0.6646 0.9934; 0.4964 0.9124 0.9742; 0.6679 0.0011 0.2325; 0.8325 0.2485 0.2139; 0.6674 0.1674 0.4695; 0.8319 0.4154 0.4483; 0.6692 0.9998 0.7055; 0.8333 0.2519 0.7245; 0.6661 0.1725 0.9670; 0.8328 0.4192 0.9896; 0.6645 0.4981 0.2191; 0.8344 0.7511 0.2147; 0.6675 0.6647 0.4495; 0.8330 0.9146 0.4684; 0.6721 0.5031 0.7198; 0.8343 0.7507 0.7251; 0.6650 0.6655 0.9897; 0.8374 0.9151 0.9706"}}, "run_times": ["one route's r²SCAN+rVV10 relaxations and elastic bands in our DFT code, with starts and steps from PET-MAD (96 atoms): 1,076 s on 8 vCPUs (AMD EPYC 9755).", "a search for paths with PET-MAD, and its r²SCAN+rVV10 saddles in our DFT code, 2 runs (96 atoms): 4,269 to 6,465 s each on 16 vCPUs (AMD EPYC 9755).", "r²SCAN+rVV10 single points in our DFT code, with a search for lower electronic states and Bader charges (96 atoms): 677 s on 8 vCPUs (AMD EPYC 9755).", "the phases, bands and saddle relaxed again in r²SCAN, in our DFT code, with steps from PET-MAD (96 atoms): 597 s on 8 vCPUs (AMD EPYC 9755).", "r²SCAN single points in our DFT code, with a search for lower electronic states (96 atoms): 412 s on 8 vCPUs (AMD EPYC 9755).", "the phases, bands and saddle relaxed again in PBEsol, in our DFT code, with steps from PET-MAD (96 atoms): 465 s on 8 vCPUs (AMD EPYC 9755).", "PBEsol single points in our DFT code, with a search for lower electronic states (96 atoms): 84 s on 8 vCPUs (AMD EPYC 9755).", "the phases, bands and saddle relaxed again in LDA, in our DFT code, with steps from PET-MAD (96 atoms): 379 s on 8 vCPUs (AMD EPYC 9755).", "LDA single points in our DFT code, with a search for lower electronic states (96 atoms): 83 s on 8 vCPUs (AMD EPYC 9755).", "HSE06 single points in our DFT code, with a search for lower electronic states (96 atoms): 32 s on one H100.", "r²SCAN+rVV10 single points in our DFT code, with a search for lower electronic states and Berry phases (96 atoms): 749 s on 8 vCPUs (AMD EPYC 9755).", "r²SCAN single points in our DFT code, with a search for lower electronic states and Berry phases (96 atoms): 689 s on 8 vCPUs (AMD EPYC 9755).", "PBEsol single points in our DFT code, with a search for lower electronic states and Berry phases (96 atoms): 188 s on 8 vCPUs (AMD EPYC 9755).", "LDA single points in our DFT code, with a search for lower electronic states and Berry phases (96 atoms): 198 s on 8 vCPUs (AMD EPYC 9755)."]}